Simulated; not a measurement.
{"formula": "La3Rh4Si4", "space_group": "Immm", "property": "optical response and colour of a metal", "method": {"name": "r²SCAN", "program": "dft", "known_error": "In our tests on 21 metals, its reflectance near 633 nm missed the measured one by 4 percentage points in the median, but by 19 to 28 in copper, TiN and AuAl₂, and in an earlier test by 38 in VN."}, "notes": ["The spectrum is that of independent particles, without local fields or spin–orbit coupling. The free electrons' damping isn't calculated, but taken as 0.1 eV. The transitions between bands are smeared by 0.1 eV, and their lifetimes, which would smooth peaks and dips, are left out.", "A reflectance is a flat surface's at normal incidence, and the colour is that of its mirror reflection in daylight. They and ε are means over polarisations. The film is free-standing and has that mean ε, and the sunlight is AM1.5G. The sphere is far smaller than the wavelength, and a value for a range is a mean over photon energy. The dip is the lowest clear local minimum from 390 to 750 nm, and its place is only rough.", "r²SCAN misplaces the f levels of La, so the transitions from or to them are unreliable.", "The lowest plasmon is taken as the first energy at which ε₁ rises through zero with an ε₂ under 2, or under 5 if that zero is sharp. The strongest peak of energy loss can lie far higher. Over 8 eV ε₁ often grazes zero, so the plasmon can be many eV wide, and another zero could have counted. Its energy hasn't been tested against measurement."], "values": {"unscreened_plasma_energy_of_free_electrons_eV": 2.97, "least_unscreened_plasma_energy_over_polarisations_eV": 2.01, "polarisation_of_plasmon_and_onset": "along b", "lowest_plasmon_eV": 14.32, "interband_onset_eV": null, "reflectance_percent": {"450 nm": 45, "550 nm": 41, "633 nm": 49, "650 nm": 52}, "permittivity_at_633_nm": {"ε1": -0.63, "ε2": 12}, "dip_in_reflectance": {"wavelength_nm": 530, "reflectance_percent": 40}, "interband_ε2": {"0.5 eV": 61, "0.75 eV": 53, "1 eV": 47, "1.25 eV": 26, "1.5 eV": 20, "2 eV": 12, "3 eV": 14, "5 eV": 8.2}, "plasmonic_quality_−ε1/ε2_at_633_nm": 0.05, "colour_CIELAB": {"L*": 71, "a*": 6, "b*": -3, "C*": 7}, "sunlight_absorbed_by_an_opaque_piece_percent": 45, "daylight_through_a_10_nm_film_percent": 35, "width_of_hyperbolic_range_eV": 0.0, "absorption_of_a_small_sphere_in_water_um2_per_um3": {"400 to 700 nm": 17, "700 to 1350 nm": 5.6}, "mean_interband_ε2_from_800_to_2500_nm": 41}, "structure": {"cell": {"a": 4.147, "b": 4.194, "c": 24.775}, "sites": [["La", "2a", 0, 0, 0], ["La", "4j", 0.5, 0, 0.1442], ["Rh", "4i", 0, 0, 0.2494], ["Rh", "4j", 0.5, 0, 0.399], ["Si", "4i", 0, 0, 0.4515], ["Si", "4j", 0.5, 0, 0.2996]], "relaxed_in": "r²SCAN", "starting_structure": "a calculated one, made by putting other elements into a structure from the Materials Project or the Crystallography Open Database and relaxing it with the learned potential PET-OMat"}, "ground_state": {"method": "r²SCAN", "program": "dft", "energy_above_hull_meV_per_atom": 12, "magnetic_order": "none"}, "notes_on_the_results": {"notes": ["The free electrons' plasma energy is 2.97 eV (3.3 along a, 3.4 along b and 2.0 along c). The plasmon is given for light polarised along b, where the crystal conducts best. That polarisation's ε₁ first rises through zero at 1.08 eV, but with an ε₂ of 21 that is too damped to count as a plasmon. The lowest zero that is sharp, or has little loss, is the plasmon at 14.32 eV.", "Up to 8 eV, the mean ε₂ of the transitions between bands has a local peak of 15 at 2.9 eV. For light polarised along b, the ε₂ of the transitions between bands is already over 1 at 0.3 eV, the lowest energy that is looked at, so no onset is given. A clear window, in which it stays under 1 just above the plasmon, is looked for only where the plasmon lies under 5 eV.", "At 633 nm, by axis, ε is −1.7 + 13i along a, 3.8 + 15i along b and −3.9 + 7.5i along c. Depending on the polarisation, it reflects 50% along a, 45% along b and 52% along c, a contrast of 7 points.", "Between 0.5 and 5 eV, a small sphere of it in water absorbs with its most prominent peak at 1.99 eV, where its cross-section for each volume is 19 μm² per μm³ and ε is −3.0 + 7.6i for the polarisation that absorbs most. By 5 eV that cross-section has risen further, to 51. The sphere's plasmon needs ε₁ near −3.5 and a small ε₂.", "From 5.35 eV to 7.28 eV, ε₁ is negative for one polarisation and positive for another, and that is the widest of several such stretches. But to count as hyperbolic it has to be larger in size than ε₂ in both, and no such range is 0.05 eV wide. Within that stretch it comes nearest at 7.18 eV, where ε is −0.45 + 5.7i along a, 0.59 + 6.4i along b and −0.60 + 6.4i along c."]}, "run_times": {"this_property": ["r²SCAN single point with independent-particle optics (11 atoms, 288 k-points, 119 empty bands): 31 min on 4 vCPUs (AMD EPYC)."]}}